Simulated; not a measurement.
{"formula": "Nb10Ge6C", "space_group": "P-31m", "property": "relaxed structure and formation energy", "method": {"name": "r²SCAN", "program": "dft", "known_error": "On alloys and other crystals with few anions or none in our tests, it missed measured formation enthalpies by 0.05 eV per atom and volumes by 1.5% on average. Its competing phases and elements may have used any of our builds. Put on one zero, their energies agreed within 0.13 meV per atom in nine of ten, but about one magnetic run in fifty ended in another state."}, "notes": ["A learned potential took the relaxation's first steps, and DFT finished it. No distortion of lower symmetry was looked for, except any that an order of spins or orbitals brings, so the crystal may be unstable against one.", "The hull is built from a list of measured and predicted phases of these elements, in the same method. Most of those were relaxed by a learned potential and then loosely by DFT, which in a few left the potential's cell as it was.", "In our tests the cohesive energies of 22 transition metals missed by 0.4 eV per atom on average, and a compound carries its elements' errors in proportion.", "The states at the Fermi level are averaged over about 0.1 eV.", "A label such as Nb1 counts that element's sites, in the structure's order.", "The formation energy is relative to bcc Nb, diamond Ge and graphite.", "Our list of phases has no other structure of this formula, so none was compared.", "The relaxed crystal is itself among the listed phases, one from the Materials Project."], "values": {"formation_energy_eV_per_atom": -0.607, "energy_above_hull_meV_per_atom": 0, "cohesive_energy_eV_per_atom": 6.21, "band_gap_eV": 0.0, "states_at_fermi_level_per_eV_per_atom": 0.54, "unenhanced_sommerfeld_coefficient_mJ_per_K2_per_mol_of_atoms": 1.28, "density_g_per_cm3": 8.44, "volume_Å3_per_atom": 15.94, "magnetic_order": "none", "dimensions_of_bonding": 3, "is_polar": false, "nearest_neighbours_Å": {"Nb–C": 2.24, "Nb–Nb": 2.65, "Nb–Ge": 2.67}, "neighbours": {"Nb1": "8 Nb (2 at 2.65 and 6 at 3.26 Å) and 6 Ge at 2.72 Å", "Nb2": "8 Nb (2 at 2.65 and 6 at 3.29 Å) and 6 Ge at 2.68 Å", "Nb3": "1 C at 2.24 Å, 5 Ge at 2.67 to 2.93 Å and 10 Nb at 3.16 to 3.29 Å", "Ge": "9 Nb at 2.67 to 2.93 Å and 2 Ge at 3.02 and 3.14 Å", "C": "6 Nb at 2.24 Å [CNb₆ octahedron]"}, "lowest_mixture_of_other_formulas": [{"formula": "Nb5Ge3C", "space_group": "P6_3/mcm", "share_of_atoms": 0.529, "formation_energy_eV_per_atom": -0.606, "structure_is_from": "OQMD"}, {"formula": "Nb5Ge3", "space_group": "I4/mcm", "share_of_atoms": 0.471, "formation_energy_eV_per_atom": -0.555, "structure_is_from": "Alexandria"}], "energy_above_that_mixture_meV_per_atom": -25}, "structure": {"cell": {"a": 7.679, "c": 5.307}, "sites": [["Nb", "2c", "1/3", "2/3", 0], ["Nb", "2d", "1/3", "2/3", 0.5], ["Nb", "6k", 0.2385, 0, 0.2422], ["Ge", "6k", 0.3982, 0, 0.7438], ["C", "1a", 0, 0, 0]], "relaxed_in": "r²SCAN", "before_relaxation": {"source": "a calculated one from the Materials Project", "space_group": "P-31m", "cell": {"a": 7.697, "c": 5.335}, "sites": [["Nb", "2c", "1/3", "2/3", 0], ["Nb", "2d", "1/3", "2/3", 0.5], ["Nb", "6k", 0.2383, 0, 0.2434], ["Ge", "6k", 0.3983, 0, 0.7437], ["C", "1a", 0, 0, 0]]}}, "notes_on_the_results": {"notes": ["No lower state came from starting with parallel spins."]}, "run_times": {"relaxation_and_ground_state": ["The learned potential PET-MAD, first guess at the structure, which DFT may not use (17 atoms): 12 s on 4 vCPUs (AMD EPYC).", "r²SCAN single point, 2 runs (17 atoms): 15 s (175 k-points, light settings) and 21 s (45 k-points, spin-polarised) on 4 vCPUs (AMD EPYC).", "r²SCAN single point, 3 runs (17 atoms): from 9 s (175 k-points, spin-polarised, light settings) to 15 s (490 k-points) on 16 vCPUs (AMD EPYC), summing to 34 s.", "r²SCAN relaxation (17 atoms, 175 k-points, 5 steps): 11 s on 16 vCPUs (AMD EPYC).", "r²SCAN single point with band energies (17 atoms, 200 k-points, bands at 120 k-points): 20 s on 16 vCPUs (AMD EPYC).", "Together these used 21 vCPU-minutes."]}}